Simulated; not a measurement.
{"formula": "TaVO4", "space_group": "Cmmm", "property": "band gap and magnetic moments under pressure", "method": {"name": "r²SCAN+U (U = 1 eV on V), from cells of slightly less and more volume with the shape and atoms relaxed, at 0 K", "program": "dft", "known_error": "In our tests of r²SCAN on nine mostly stiff crystals without moments, the gap's dE/d ln V was on average 1.0 eV from the measured one and its dE/dP 7 meV per GPa, though a soft crystal's error per GPa can be many times that, and those tests say nothing of a magnet's slopes."}, "notes": ["The slopes leave out spin–orbit coupling, which can change them.", "The remaining notes are on the crystal's structure and ground state.", "In our tests on oxides, the gap in r²SCAN with a U missed measured ones by 0.5 eV on average, and was about as often too wide as too narrow.", "r²SCAN+U can choose the wrong magnetic order, or give one to a crystal that really has none.", "With a U, an order of the d orbitals can distort a crystal far more than it really does."], "caution": "The crystal's structure or ground state is in some doubt; see the notes after the results.", "structure": {"cell": {"a": 6.534, "b": 6.668, "c": 3.062}, "sites": [["Ta", "2a", 0, 0, 0], ["V", "2c", 0.5, 0, 0.5], ["O", "4g", 0.3003, 0, 0], ["O", "4j", 0, 0.193, 0.5]], "relaxed_in": "r²SCAN+U (U = 1 eV on V)", "starting_structure": "a calculated one from the Materials Project"}, "values": {"gap_slope_with_pressure_meV_per_GPa": -20.0, "gap_slope_with_log_volume_eV": 4.4, "least_direct_gap_slope_with_log_volume_eV": 1.64, "log_moment_slope_with_log_volume": 0.24, "hydrostatic_bulk_modulus_GPa": 220}, "ground_state": {"method": "r²SCAN+U", "program": "dft", "energy_above_hull_meV_per_atom": 39, "band_gap_eV": 1.09, "band_gap_with_spin_orbit_eV": 1.09, "magnetic_order": "antiferromagnetic"}, "notes_on_the_results": {"notes": ["With 2% less and more volume (steps of 0.02 in ln V), and the shape and atoms relaxed, in the same magnetic order, the pressure changes by +4.65 and −4.16 GPa, which is a bulk modulus of 220 GPa. Each 1% of volume changes a by 0.33%, b by 0.51% and c by 0.16%.", "The r²SCAN+U gap changes by −87 meV when squeezed and by +89 meV when stretched, so dE/d ln V is 4.40 eV and dE/dP is −20.0 meV per GPa.", "The least direct gap changes by −35 meV when squeezed and by +31 meV when stretched, so its dE/d ln V is 1.64 eV and its dE/dP is −7.4 meV per GPa.", "The integral of the spin density's size, which is 0.34 μB per atom, changes by −0.46% when squeezed and by +0.49% when stretched, so d ln m/d ln V is 0.24.", "The remaining notes are on the crystal's structure and ground state.", "The crystal's relaxation began in space group C2/m with 24 atoms in the primitive cell, and ended within 0.03 Å of the higher symmetry of space group Cmmm.", "The crystal lies 39 meV per atom above another structure of this formula, one from the Materials Project in space group I4_1md."]}, "run_times": {"this_property": ["r²SCAN+U relaxation in a fixed cell, 9 runs (48 atoms, 96 k-points, spin-polarised): from 2.0 min (1 step) to 5.6 min (4 steps) on 16 vCPUs (AMD EPYC), summing to 37 min.", "r²SCAN+U single point, 3 runs (12 atoms, spin-polarised): from 12 s (270 k-points) to 21 s (280 k-points) on 16 vCPUs (AMD EPYC), summing to 53 s.", "r²SCAN+U single point with band energies, 3 runs (12 atoms, spin-polarised): from 17 s (270 k-points, bands at 69 k-points) to 33 s (280 k-points, bands at 102 k-points) on 16 vCPUs (Intel Xeon), summing to 77 s.", "Together these used 10 vCPU-hours."]}}